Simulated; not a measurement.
{"formula": "NaBa3SbO6", "space_group": "R-3c", "property": "Mössbauer parameters", "of": {"nucleus": "121Sb"}, "method": {"name": "r²SCAN", "program": "dft", "known_error": "In our tests its isomer shifts missed 16 measured ones by 0.5 mm/s on average, and its quadrupole couplings missed 83 measured ones of various elements, three of them Sb's, by 10% in the median."}, "notes": ["The parameters are for atoms at rest. Velocities are for the γ ray of 37.13 keV. The coupling is eQVzz, for the ground level's tabulated quadrupole moment Q of −543 mb (Stone, IAEA, INDC(NDS)-0833, 2021).", "The isomer shift is against InSb, from the density at the nucleus by a straight line that is fitted to the measured shifts of 16 sites. In our tests that line put InSb itself at +0.47 mm/s, and not at zero. How well it ranks similar crystals hasn't been tested.", "Spin–orbit coupling is left out, which can move the gradients at and beside Sb. In our tests it moved some heavy elements' by next to nothing, and Bi's in Bi₂Se₃ by over half.", "The remaining notes are on the crystal's structure and ground state.", "The gap in r²SCAN is typically 20 to 30% too narrow, by our tests."], "structure": {"cell": {"a": 10.283, "c": 11.958}, "sites": [["Na", "6a", 0, 0, 0.25], ["Ba", "18e", 0.3502, 0, 0.25], ["Sb", "6b", 0, 0, 0], ["O", "36f", 0.0176, 0.1677, 0.4012]], "relaxed_in": "r²SCAN", "starting_structure": "a calculated one from the Materials Project"}, "values": {"sites": {"Sb": {"isomer_shift_mm_per_s": 7.44, "quadrupole_coupling_mm_per_s": 0.25, "Vzz_1e21_V_per_m2": -0.57, "asymmetry": 0, "Vzz_axis": "along c"}}}, "ground_state": {"method": "r²SCAN", "program": "dft", "energy_above_hull_meV_per_atom": 0, "magnetic_order": "none"}, "notes_on_the_results": {"notes": ["By Löwdin's projections, Sb's valence shell holds 0.99 s and 1.86 p electrons, of which the p orbital along the axis of Vzz holds 0.63 electrons, and the two across it 0.61 each on average. These counts move charge from anions to cations, so they compare only between sites with like neighbours, and to about 0.03 electron. In our tests an imbalance of under 0.2 electron followed the gradient poorly. In a few test crystals an s electron was worth about −19 mm/s of shift, and a p electron +1."]}, "run_times": {"this_property": ["r²SCAN single point with electric field gradients (22 atoms, 112 k-points): 15 s on 4 vCPUs (AMD EPYC).", "r²SCAN single point (22 atoms, 112 k-points): 27 s on 4 vCPUs (AMD EPYC).", "Together these used 2.8 vCPU-minutes."]}}